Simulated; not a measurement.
{"material": "AlN with Mg on 25% of the cation sites and Ge on 25% of the cation sites, stress-free", "series": ["AlN with 12 Mg on cation sites and 12 X on cation sites, in a cell of 48 formula units, stress-free: the element X changes", "AlN with 12 X on cation sites and 12 Ge on cation sites, in a cell of 48 formula units, stress-free: the element X changes", "AlN with n Mg on cation sites and n Ge on cation sites, in a cell of 48 formula units, stress-free: the number n changes"], "method": "Plane-wave PAW DFT in our DFT code, with static nuclei, in a neutral periodic cell of 48 formula units, Al24Mg12Ge12N48. Structures were searched with the learned potential PET-MAD, which also proposed the steps, and relaxed on r²SCAN+rVV10's forces at the k-point (¼, ¼, ¼). Values in r²SCAN, PBEsol and LDA are each relaxed again in that functional, on its own lattice, and HSE06's are single points on the r²SCAN+rVV10 structures. Energies, gaps and charges are taken on four k-points that include Γ, after a search for lower electronic states, which also tries spin in the main method, and in the others if the gap is narrow. A gap is between the last filled and the first empty level there, a defect's included. The smooth cutoff is centred at 570 eV, or 510 eV in HSE06. The cell's size and c/a are free, and it keeps its hexagonal shape. The cations are in one fixed quasi-random arrangement. Coordinations are Hoppe's effective ones, with their weighted bond lengths. The dopants' and vacancies' sites aren't searched again in the reversed state, so it can differ in energy. Uniform reversal is a climbing elastic band on which the columns of atoms along c are held in step. The atoms are otherwise free. A barrier is its top over the starting state. That top wasn't tested for a second unstable direction, so a lower way may lie beside it. The polarisation is half the charge that a reversal moves along c, by Berry phases. Those phases, and the images' and the reversed state's energies, are at (¼, ¼, ¼). The steepest slope is the field along c at which the band's own path would run downhill throughout. Nothing is relaxed in a field, so it only estimates the intrinsic coercive field. Real films switch by nuclei and moving walls, at lower fields. The free path holds no atoms, and its barrier depends on the cell's size. It was searched with PET-MAD, on which its way between the saddles rests. The other methods have only the saddle that is highest in the main one.", "known_errors": ["The checks against measurements give mean differences, for r²SCAN+rVV10 unless another method is named. Our marks were set beforehand. A value's is in brackets, and changes between compositions or stresses have to be within 50% of their size, with 80% going the right way.", "The polarisation, against the remanent one of AlScN, AlBN, AlYN, AlGdN, GaScN and ZnMgO films: 7% off on 15 values (mark 10%); the changes are 37% off; 6 of 6 go the right way. This met our marks.", "The steepest slope of a uniform reversal's energy against its polarisation, in stress-free cells, against alloy films' coercive fields: 4.0 times as large on 9 values (mark 50%). This missed our marks. In clamped AlScN it's 6 times. Films switch by nuclei and moving walls.", "That slope's relative changes, against those of coercive fields: the changes are 39% off; 12 of 14 go the right way. This met our marks.", "Barriers have no measured values. Other dopants weren't checked, nor the effects of vacancies.", "VASP's r²SCAN+rVV10 differs by 1% on 6 barriers (of 228 meV per formula unit on average).", "In undoped crystals, on 24 barriers (of 409 meV per formula unit on average), the differences from the RPA are 3% for r²SCAN+rVV10, 4% for r²SCAN, 8% for PBEsol, 4% for LDA and 2% for HSE06.", "The free path is searched twice, the second time harder, and the lower sound one is kept. ", "Our DFT code warns that the Berry phases' mesh is coarse, but 2×2×4 k-points changed 7 polarisations by 0.2% at most.", "Another quasi-random arrangement of the dopants changed 12 uniform barriers by 4% on average, and 19 meV per formula unit at most."], "starting_state": {"r²SCAN+rVV10": {"a_A": 3.17, "c_A": 5.078, "c_over_a": 1.602, "mean_u": 0.3811, "least_and_most_buckling_of_a_column_A": [0.47, 0.69], "volume_per_cation_site_A3": 22.1, "by_element": {"Al": {"coordination": 3.9, "bond_A": 1.891, "bader_charge_e": 2.5}, "Mg": {"coordination": 3.9, "bond_A": 2.042, "bader_charge_e": 1.7}, "Ge": {"coordination": 3.8, "bond_A": 1.867, "bader_charge_e": 2.05}, "N": {"coordination": 3.7, "bond_A": 1.909, "bader_charge_e": -2.19}}}, "gap_eV": {"r²SCAN+rVV10": 2.23, "HSE06": 3.09}}, "uniform_reversal": {"by the layered hexagonal structure": {"motion": "Each buckled layer flattens, and buckles the other way.", "barrier_meV_per_formula_unit": {"r²SCAN+rVV10": 265.3, "r²SCAN": 276.1, "PBEsol": 232.5, "LDA": 230.9, "HSE06": 269.2}, "polarisation_uC_per_cm2": {"r²SCAN+rVV10": 130.6, "r²SCAN": 130.3, "PBEsol": 129.6, "LDA": 131.9}, "steepest_slope_as_a_field_there_and_back_MV_per_cm": {"r²SCAN+rVV10": [33.7, 31.1], "r²SCAN": [35.0, 31.8], "PBEsol": [29.8, 27.2], "LDA": [30.4, 27.8]}, "reversed_state's_energy_meV_per_formula_unit": {"r²SCAN+rVV10": 13.2, "r²SCAN": 13.6, "PBEsol": 12.5, "LDA": 12.1}, "r²SCAN+rVV10": {"anions'_mean_travel_against_the_cations_A": 1.205, "effective_charge_of_an_anion_over_that_travel_e": -2.99, "images": {"charge_switched_uC_per_cm2": [0.0, 7.1, 17.1, 32.2, 54.6, 86.3, 120.8, 170.5, 204.9, 228.0, 243.3, 253.7, 261.2], "energy_meV_per_formula_unit": [0.0, 18.0, 63.2, 130.0, 201.9, 253.0, 265.6, 252.0, 204.1, 136.0, 73.7, 30.5, 13.2], "largest_force_left_eV_per_A": 0.04}}, "top": {"r²SCAN+rVV10": {"a_A": 3.35, "c_A": 4.279, "c_over_a": 1.277, "mean_u": 0.492, "least_and_most_buckling_of_a_column_A": [0.02, 0.05], "volume_per_cation_site_A3": 20.79, "by_element": {"Al": {"coordination": 4.4, "bond_A": 1.946, "bader_charge_e": 2.52}, "Mg": {"coordination": 4.7, "bond_A": 2.088, "bader_charge_e": 1.71}, "Ge": {"coordination": 4.2, "bond_A": 1.912, "bader_charge_e": 2.11}, "N": {"coordination": 4.3, "bond_A": 1.963, "bader_charge_e": -2.21}}}, "gap_eV": {"r²SCAN+rVV10": 1.46, "HSE06": 2.27}}}}, "lowest_free_path_found": {"search": "PET-MAD relaxed 10 paths, towards 1 reversed state. The one that was kept, by its r²SCAN+rVV10 top, began as the route by the layered hexagonal structure, taken by single columns. It has 20 high summits in PET-MAD, of which r²SCAN+rVV10 refined 1.", "barrier_meV_per_formula_unit": {"r²SCAN+rVV10": 93.4, "r²SCAN": 90.2, "PBEsol": 89.5, "LDA": 92.6, "HSE06": 88.8}, "r²SCAN+rVV10": {"barrier_eV_per_cell": 4.48, "barrier_over_the_lowest_uniform_one": 0.35, "columns_at_the_top": {"under a fifth of the way": 13, "on their way": 1, "over four fifths of the way": 10}}, "top": {"r²SCAN+rVV10": {"a_A": 3.184, "c_A": 5.119, "c_over_a": 1.608, "mean_u": 0.4829, "least_and_most_buckling_of_a_column_A": [-0.72, 0.71], "volume_per_cation_site_A3": 22.47, "by_element": {"Al": {"coordination": 3.8, "bond_A": 1.885, "bader_charge_e": 2.5}, "Mg": {"coordination": 3.9, "bond_A": 2.039, "bader_charge_e": 1.7}, "Ge": {"coordination": 3.9, "bond_A": 1.868, "bader_charge_e": 2.07}, "N": {"coordination": 3.7, "bond_A": 1.906, "bader_charge_e": -2.19}}}, "gap_eV": {"r²SCAN+rVV10": 2.3, "HSE06": 3.12}}}, "changes": {"from": "AlN, stress-free", "the barrier to uniform reversal by the layered hexagonal structure, in meV per formula unit": {"r²SCAN+rVV10": 39.1, "r²SCAN": 41.3, "PBEsol": 38.0, "LDA": 36.8, "HSE06": 45.6, "methods_agree_on_the_sign": "yes"}, "the barrier on the lowest free path found, in meV per formula unit": {"r²SCAN+rVV10": -1.6, "r²SCAN": -1.2, "PBEsol": -3.0, "LDA": -3.4, "HSE06": -3.2, "methods_agree_on_the_sign": "too close to tell"}, "the polarisation that reverses by the layered hexagonal structure, in μC/cm²": {"r²SCAN+rVV10": -4.4, "r²SCAN": -4.4, "PBEsol": -4.2, "LDA": -4.1, "methods_agree_on_the_sign": "yes"}}, "r²SCAN+rVV10_structure_at_the_top_by_the_layered_hexagonal_structure": {"cell_A": [[10.049, 0.0, 0.0], [0.0, 11.604, 0.0], [0.0, 0.0, 8.557]], "fractional_positions": {"Al": "0.9995 0.0012 0.9875; 0.1656 0.2485 0.9798; 0.9948 0.9990 0.4574; 0.1678 0.2472 0.4635; 0.0000 0.1671 0.7202; 0.1607 0.4105 0.7211; 0.9955 0.6639 0.2245; 0.0008 0.4999 0.4738; 0.9924 0.6630 0.7201; 0.3376 0.1669 0.2278; 0.5037 0.4148 0.2203; 0.4992 0.2495 0.4895; 0.5009 0.9228 0.2172; 0.5041 0.9215 0.7282; 0.8384 0.2506 0.9635; 0.6723 0.9983 0.4707; 0.8373 0.2466 0.4801; 0.6729 0.1662 0.7199; 0.8342 0.4158 0.7139; 0.6668 0.4962 0.9560; 0.8308 0.9201 0.2117; 0.6640 0.4998 0.4887; 0.8317 0.7562 0.4720; 0.6736 0.6681 0.7269", "Mg": "0.0010 0.1668 0.2229; 0.1667 0.4149 0.2205; 0.1718 0.9175 0.2226; 0.1652 0.9226 0.7213; 0.3347 0.0015 0.9699; 0.3367 0.0012 0.4744; 0.3308 0.1650 0.7172; 0.5013 0.4169 0.7249; 0.3319 0.4943 0.9649; 0.3306 0.6637 0.7229; 0.6682 0.0052 0.9743; 0.8324 0.7515 0.9734", "Ge": "0.0006 0.4964 0.9696; 0.1633 0.7541 0.9599; 0.1587 0.7552 0.4860; 0.5012 0.2526 0.9536; 0.4981 0.7505 0.9597; 0.3330 0.6613 0.2206; 0.3321 0.4917 0.4824; 0.5044 0.7526 0.4848; 0.6639 0.1712 0.2250; 0.8268 0.4184 0.2307; 0.6665 0.6642 0.2189; 0.8350 0.9217 0.7348", "N": "0.9887 0.9945 0.2220; 0.1757 0.2458 0.2179; 0.9976 0.1669 0.4742; 0.1630 0.4204 0.4713; 0.9855 0.0051 0.7129; 0.1545 0.2530 0.7161; 0.9983 0.1661 0.9617; 0.1524 0.4148 0.9610; 0.9817 0.5016 0.2214; 0.1672 0.7300 0.2199; 0.9970 0.6663 0.4654; 0.1547 0.9086 0.4676; 0.9933 0.5005 0.7142; 0.1514 0.7396 0.7180; 0.0065 0.6583 0.9709; 0.1539 0.9082 0.9704; 0.3481 0.0053 0.2180; 0.5082 0.2523 0.2196; 0.3370 0.1809 0.4619; 0.5031 0.4188 0.4601; 0.3472 0.9920 0.7193; 0.5166 0.2462 0.7170; 0.3396 0.1835 0.9753; 0.5119 0.4129 0.9779; 0.3458 0.5044 0.2302; 0.5016 0.7430 0.2212; 0.3349 0.6716 0.4608; 0.5173 0.9054 0.4600; 0.3229 0.4926 0.7060; 0.5142 0.7517 0.7175; 0.3324 0.6758 0.9763; 0.5101 0.9021 0.9760; 0.6682 0.0081 0.2274; 0.8222 0.2605 0.2168; 0.6702 0.1676 0.4669; 0.8308 0.4176 0.4693; 0.6715 0.0007 0.7096; 0.8326 0.2539 0.7188; 0.6682 0.1795 0.9698; 0.8356 0.4206 0.9676; 0.6691 0.5027 0.2189; 0.8261 0.7470 0.2265; 0.6637 0.6646 0.4653; 0.8311 0.9146 0.4672; 0.6793 0.5077 0.7184; 0.8324 0.7524 0.7107; 0.6528 0.6594 0.9715; 0.8400 0.9207 0.9698"}}, "run_times": ["one route's r²SCAN+rVV10 relaxations and elastic bands in our DFT code, with starts and steps from PET-MAD (96 atoms): 546 s on 8 vCPUs (AMD EPYC 9755).", "a search for paths with PET-MAD, and its r²SCAN+rVV10 saddles in our DFT code, 2 runs (96 atoms): 2,906 to 4,754 s each on 16 vCPUs (AMD EPYC 9755, Intel Xeon 6975P-C).", "r²SCAN+rVV10 single points in our DFT code, with a search for lower electronic states and Bader charges (96 atoms): 633 s on 8 vCPUs (AMD EPYC 9755).", "the phases, bands and saddle relaxed again in r²SCAN, in our DFT code, with steps from PET-MAD (96 atoms): 381 s on 8 vCPUs (AMD EPYC 9755).", "r²SCAN single points in our DFT code, with a search for lower electronic states (96 atoms): 103 s on 8 vCPUs (AMD EPYC 9755).", "the phases, bands and saddle relaxed again in PBEsol, in our DFT code, with steps from PET-MAD (96 atoms): 384 s on 8 vCPUs (AMD EPYC 9755).", "PBEsol single points in our DFT code, with a search for lower electronic states (96 atoms): 81 s on 8 vCPUs (AMD EPYC 9755).", "the phases, bands and saddle relaxed again in LDA, in our DFT code, with steps from PET-MAD (96 atoms): 448 s on 8 vCPUs (AMD EPYC 9755).", "LDA single points in our DFT code, with a search for lower electronic states (96 atoms): 90 s on 8 vCPUs (AMD EPYC 9755).", "HSE06 single points in our DFT code, with a search for lower electronic states (96 atoms): 35 s on one H100.", "r²SCAN+rVV10 single points in our DFT code, with a search for lower electronic states and Berry phases (96 atoms): 147 s on 8 vCPUs (AMD EPYC 9755).", "r²SCAN single points in our DFT code, with a search for lower electronic states and Berry phases (96 atoms): 186 s on 8 vCPUs (AMD EPYC 9755).", "PBEsol single points in our DFT code, with a search for lower electronic states and Berry phases (96 atoms): 131 s on 8 vCPUs (AMD EPYC 9755).", "LDA single points in our DFT code, with a search for lower electronic states and Berry phases (96 atoms): 117 s on 8 vCPUs (AMD EPYC 9755)."]}